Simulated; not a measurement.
{"title": "CCl₄ breaking its C–Cl bond, on bare 4H-SiC(11-20)", "sort": "an etchant's dissociation", "process": "chemical etching, by neutral molecules or atoms in a vacuum, with no ions, light or solvent", "equation": "the surface + CCl₄(g) → CCl₃ (on 1 Si) + Cl (on 1 Si), where the CCl₃ is held only through its Cl, with no bond from its C to the surface", "notation": "A star marks an atom that is bound to the rest of the solid, a dot a dangling bond, and (g) one molecule or atom in the gas.", "surface": "bare 4H-SiC(11-20).", "molecules": ["CCl₄, carbon tetrachloride"], "series": [{"series": "A molecule breaks one of its bonds on a bare surface (the surface: bare 4H-SiC(11-20))", "what_changes": "the etchant", "here": "CCl₄"}, {"series": "A molecule breaks one of its bonds on a bare surface (the etchant: CCl₄)", "what_changes": "the surface and its site", "here": "bare 4H-SiC(11-20)"}], "method": {"slab": "The slab was cut from the bulk crystal, with 7 atomic layers and a bare, relaxed back. The lowest 3 are held. The best arrangements from annealing with the learned potential PET-MAD-S were at most 0.01 eV lower in DFT. For this record DFT relaxed all but the 48 held atoms of the slab's 112 (Si₅₆C₅₆), in a periodic cell of 10.65 by 10.07 Å at 90° (1.07 nm²) that is 27.5 Å high.", "dft": "Plane-wave PAW DFT, with a cutoff of 510 eV (around which the plane waves fade out), a 2×2 mesh of k-points shifted from Γ by 0.5 and 0.5 of a step, Gaussian smearing of 0.01 eV and a dipole correction. Each gas is one molecule in a box, at the same cutoff. Structures were converged on r²SCAN+rVV10's own forces, to 0.03 eV/Å unless a doubt says otherwise, by our optimiser, in which a learned potential only chooses the next point. Each energy is then a single point with a search for lower electronic states, magnetic ones included. The values in HSE06-D3(BJ), rev-vdW-DF2 and RPBE are such single points on r²SCAN+rVV10's structures, and not those methods' own minima or saddles. RPBE has no dispersion term, so can put a state that dispersion binds, as it does a large adsorbed molecule, far too high. The values on a finer k-mesh are single points on the same structures.", "search": "Paths were searched with the potential PET-MAD (PET-MAD-S 1.6, learned from r²SCAN without spin), with D3(BJ) added. From 6 choices of reacting atoms it relaxed 112 poses with the bonds half made, tried to climb from 16 of them to saddles, and drove the bonds from 10 other starts, and found 24 paths, repeats included. The choices were of these sorts: with only Cl drawn to Si; with Cl drawn to Si and C to C; with Cl drawn to Si and C to Si. 6 of the lowest paths were then tried in DFT. The record gives one that runs downhill from the gas if there is one, and otherwise the lowest, preferring those without side reactions. Each saddle has a negative curvature in DFT, and was followed down on both sides. A lower path, or another reaction altogether, may exist. Any barrier between the gas and the path's start wasn't searched for in DFT. Beside those counts, a second search from 36 new starts, with another learned potential, offered DFT two further paths. The lowest product was sought from poses of the whole gas, and then by 632 relaxations in another learned potential, with the fragments set down at random sites or as in like cases' products. DFT relaxed 9 of the forms that those searches gave. The times that are listed leave out those searches' runs on the potentials.", "zero_point_terms": "They are harmonic, from the vibrations of 10 atoms at and around the reacting bonds, with all the others held.", "warnings": "The optimiser's points go through the program's interface for dynamics, which can warn of a trajectory's energy whenever the search jumps to an unrelated structure. A real change of electronic state at a given structure shows against its single point, and is then listed as a doubt."}, "known_errors": ["This sort of step hasn't been checked against measurements. Where 17 saddles from the same search were set against experiments, mostly for small molecules on silicon and metals, r²SCAN+rVV10's energy from the gas was off by 0.38 eV on average (70% of their mean size), and too low in 16.", "In a random 44 steps with a whole barrier, a harder search from another seed moved that by a mean 0.04 eV (3%), and lowered no highest saddle by over 0.05 eV, but in two it found only a barrier 0.3 or 0.5 eV (5 or 48%) higher. Of eight with a partial or stray path, it lowered one by 1.05 eV (75% of those barriers' mean). Of 11 with no barrier, it gave a saddle in one. ", "Energies are electronic ones, extrapolated to no smearing, with no zero-point, thermal or entropy terms and no spin–orbit coupling. They hold for this slab and coverage, and the slab's size wasn't varied for this case.", "The usual search tries only some starts, at nearby pairs of sites, so for a dissociation it can miss a much easier route, such as an attack from another side or by a farther atom."], "reacting_bonds": {"mechanism_searched": "One C–Cl bond parts. The halves were drawn towards open atoms of the surface, but are free to end anywhere, or to part further.", "site_and_mechanism": "with Cl drawn to Si and C to C", "bonds_to_break": ["Cl114–C113"], "pairs_that_the_search_drew_together": ["Si97–Cl114", "C111–C113"]}, "outcome": "One saddle was found on the path. The lowest product found with no other bond of the gas parted is CCl₃ (on 1 C and 2 Si) + Cl (on 1 Si). At another site the product's fragments didn't hold, but parted further as DFT relaxed them, for a reaction energy of -4.32 eV in r²SCAN+rVV10.", "values": [{"quantity": "barrier", "definition": "The energy of the saddle less that of the path's start.", "eV": {"r²SCAN+rVV10": 0.04, "HSE06-D3(BJ)": 0.24, "rev-vdW-DF2": 0.0, "RPBE": 0.02, "r²SCAN+rVV10 on a finer k-mesh": 0.04}, "agreement": "The slab's 3 methods with dispersion span 0.24 eV.", "zero_point_term_to_add_eV": {"r²SCAN+rVV10": -0.02}}, {"quantity": "saddle's energy from the gas", "definition": "The energy of the saddle less that of the reactants apart. It's negative where the saddle lies below the gas's level.", "eV": {"r²SCAN+rVV10": -0.82, "HSE06-D3(BJ)": -0.69, "rev-vdW-DF2": -0.83, "RPBE": 0.2, "r²SCAN+rVV10 on a finer k-mesh": -0.82}, "agreement": "The slab's 3 methods with dispersion agree on the sign, and span 0.14 eV, or 17% of r²SCAN+rVV10's value. RPBE, without dispersion, has the opposite sign to r²SCAN+rVV10.", "zero_point_term_to_add_eV": {"r²SCAN+rVV10": -0.01}}, {"quantity": "reverse barrier", "definition": "The energy of the saddle less that of the path's end.", "eV": {"r²SCAN+rVV10": 0.37, "HSE06-D3(BJ)": 0.45, "rev-vdW-DF2": 0.0, "RPBE": 0.19, "r²SCAN+rVV10 on a finer k-mesh": 0.37}, "agreement": "The slab's 3 methods with dispersion span 0.45 eV, or 122% of r²SCAN+rVV10's value.", "zero_point_term_to_add_eV": {"r²SCAN+rVV10": 0.0}}, {"quantity": "largest rise", "definition": "Each method's own largest rise from one state to a later one, between the reactants and the products, among the states that it calculated. In r²SCAN+rVV10 it's from the path's start to the saddle.", "eV": {"r²SCAN+rVV10": 0.04, "HSE06-D3(BJ)": 0.24, "rev-vdW-DF2": 0.0, "RPBE": 0.2, "r²SCAN+rVV10 on a finer k-mesh": 0.04}, "agreement": "The slab's 3 methods with dispersion span 0.24 eV.", "zero_point_term_to_add_eV": {"r²SCAN+rVV10": -0.02}}, {"quantity": "adsorption energy", "definition": "The energy of the path's start less that of the reactants apart. It's negative where the gas binds, before it reacts. Only places near the reacting sites were searched.", "eV": {"r²SCAN+rVV10": -0.87, "HSE06-D3(BJ)": -0.93, "rev-vdW-DF2": -0.84, "RPBE": 0.18, "r²SCAN+rVV10 on a finer k-mesh": -0.87}, "agreement": "The slab's 3 methods with dispersion agree on the sign, and span 0.09 eV, or 10% of r²SCAN+rVV10's value. RPBE, without dispersion, has the opposite sign to r²SCAN+rVV10.", "zero_point_term_to_add_eV": {"r²SCAN+rVV10": 0.01}}, {"quantity": "reaction energy", "definition": "The energy of the path's end less that of the reactants apart. It's negative where the step releases energy. The product is the minimum in which this path ends, and may not be the lowest.", "eV": {"r²SCAN+rVV10": -1.19, "HSE06-D3(BJ)": -1.14, "rev-vdW-DF2": -0.84, "RPBE": 0.01, "r²SCAN+rVV10 on a finer k-mesh": -1.2}, "agreement": "The slab's 3 methods with dispersion agree on the sign, and span 0.35 eV, or 29% of r²SCAN+rVV10's value.", "zero_point_term_to_add_eV": {"r²SCAN+rVV10": 0.0}}, {"quantity": "reaction energy to the lowest product found", "definition": "The energy of the same bond's splitting, to the lowest product of a separate search over sites and conformers, which a learned potential proposed and DFT relaxed. No path to that product was calculated. This case's series take this value. In it C113 is bonded to C111, Cl116, Cl117 and Cl115; Cl114 is bonded to Si100.", "eV": {"r²SCAN+rVV10": -3.69, "HSE06-D3(BJ)": -3.88, "rev-vdW-DF2": -3.51, "RPBE": -2.0, "r²SCAN+rVV10 on a finer k-mesh": -3.69}, "agreement": "The slab's 3 methods with dispersion agree on the sign, and span 0.37 eV, or 10% of r²SCAN+rVV10's value. RPBE, without dispersion, has the same sign as r²SCAN+rVV10."}], "rate_constants": {"about": "log₁₀ of rates in s⁻¹ over one saddle at one site, by harmonic transition-state theory. Each takes its method's energies, and r²SCAN+rVV10's quantum vibrations of the atoms that the zero-point terms cover, with those under 50 cm⁻¹ raised to that. The spread is that of the methods with dispersion. It isn't the whole error, since tunnelling, other paths, anharmonic motion and the other atoms' entropy are left out. None is given where a barrier is too low for the theory, or from a molecule that the method binds by under 3kT. They haven't been checked against measurements, and aren't rates of growth or etching.", "tables": [{"of": "From the path's start over the saddle. The molecule can desorb instead, so this doesn't rank gases by how readily they react.", "rates": [{"celsius": 25, "log10_per_second": {"r²SCAN+rVV10": null, "HSE06-D3(BJ)": 8.9, "rev-vdW-DF2": null, "RPBE": null}}, {"celsius": 250, "log10_per_second": {"r²SCAN+rVV10": null, "HSE06-D3(BJ)": 10.6, "rev-vdW-DF2": null, "RPBE": null}}, {"celsius": 600, "log10_per_second": {"r²SCAN+rVV10": null, "HSE06-D3(BJ)": 11.5, "rev-vdW-DF2": null, "RPBE": null}}]}, {"of": "Backwards from the path's end over the saddle.", "rates": [{"celsius": 25, "log10_per_second": {"r²SCAN+rVV10": 5.8, "HSE06-D3(BJ)": 4.5, "rev-vdW-DF2": null, "RPBE": 8.8}}, {"celsius": 250, "log10_per_second": {"r²SCAN+rVV10": 8.5, "HSE06-D3(BJ)": 7.7, "rev-vdW-DF2": null, "RPBE": 10.2}}, {"celsius": 600, "log10_per_second": {"r²SCAN+rVV10": 9.9, "HSE06-D3(BJ)": 9.5, "rev-vdW-DF2": null, "RPBE": 10.9}}]}]}, "notes": ["In the potential, 1 of the 24 paths that were found reached the product with no saddle."], "states": {"about": "All of these are r²SCAN+rVV10's, unless a key names another method. An atom's number is its place in the cell, and a bonded neighbour is any atom within about 1.3 times the sum of the covalent radii, which at a saddle can be a mere contact. Energies count from the surface before the step, with any arriving gas far away. An imaginary wavenumber is from DFT's curvature along a direction that the optimiser's model gave, so its size is a lower limit. Atoms' moments are Hirshfeld's. A slab's gap and edges are those of the whole thin slab at its k-points, surface states and underside included, so they aren't the material's own. Those points omit Γ, so they can overstate even the slab's gap, and serve only to compare states. Where a molecule has no bound empty level, its LUMO is a state of its box. The dipole is the whole cell's, and is positive where its positive end is on top.", "in_order": [{"state": "the surface before the step", "is": "a minimum", "bonded_neighbours_Å": {"Si97": "C105 1.76, C112 1.77, C95 1.85", "C111": "Si103 1.75, Si98 1.77, Si82 1.84"}, "bader_charges_e": {"Si97": 2.76, "C111": -2.74}, "gap_eV": {"r²SCAN+rVV10": 1.4, "HSE06-D3(BJ)": 1.97}, "band_edges_from_the_vacuum_eV": {"r²SCAN+rVV10": {"highest_filled": -5.71, "lowest_empty": -4.3}, "HSE06-D3(BJ)": {"highest_filled": -6.03, "lowest_empty": -4.05}}, "dipole_e_Å": 0.0}, {"state": "the arriving gas", "is": "a molecule of CCl₄", "lengths_Å": {"Cl114–C113": 1.77}, "bonded_neighbours_Å": {"C113": "Cl115 1.77, Cl116 1.77, Cl114 1.77, Cl117 1.77", "Cl114": "C113 1.77"}, "bader_charges_e": {"C113": 0.54, "Cl114": -0.13}, "homo_lumo_gap_eV": {"r²SCAN+rVV10": 5.31, "HSE06-D3(BJ)": 6.55}}, {"state": "the path's start", "is": "a minimum", "energy_eV": -0.87, "lengths_Å": {"Cl114–C113": 1.94, "Si97–Cl114": 2.39, "C111–C113": 3.94}, "bonded_neighbours_Å": {"Si97": "C105 1.78, C112 1.79, C95 1.88, Cl114 2.39", "C111": "Si103 1.74, Si98 1.77, Si82 1.84", "C113": "Cl116 1.73, Cl117 1.75, Cl115 1.77, Cl114 1.94", "Cl114": "C113 1.94, Si97 2.39"}, "bader_charges_e": {"Si97": 2.85, "C111": -2.73, "C113": 0.48, "Cl114": -0.28, "sum over the atoms from the gas": -0.13}, "gap_eV": {"r²SCAN+rVV10": 1.43, "HSE06-D3(BJ)": 2.01}, "dipole_e_Å": 0.44}, {"state": "the saddle", "is": "a saddle", "energy_eV": -0.82, "lengths_Å": {"Cl114–C113": 2.28, "Si97–Cl114": 2.22, "C111–C113": 4.01}, "imaginary_wavenumber_per_cm": 262, "bonded_neighbours_Å": {"Si97": "C105 1.80, C112 1.80, C95 1.90, Cl114 2.22", "C111": "Si103 1.74, Si98 1.77, Si82 1.84", "C113": "Cl116 1.70, Cl117 1.72, Cl115 1.74", "Cl114": "Si97 2.22"}, "bader_charges_e": {"Si97": 2.9, "C111": -2.71, "C113": 0.45, "Cl114": -0.51, "sum over the atoms from the gas": -0.33}, "moments_muB": {"cell": 0.0, "C107": -0.12, "C113": 0.12}, "gap_eV": {"r²SCAN+rVV10": 0.51, "HSE06-D3(BJ)": 0.95}, "dipole_e_Å": 0.47}, {"state": "the path's end", "is": "a minimum", "energy_eV": -1.19, "lengths_Å": {"Cl114–C113": 3.35, "Si97–Cl114": 2.09, "C111–C113": 4.74}, "bonded_neighbours_Å": {"Si97": "C105 1.81, C112 1.82, C95 1.94, Cl114 2.09", "C111": "Si103 1.74, Si98 1.76, Si82 1.84", "C113": "Cl117 1.70, Cl116 1.70, Cl115 1.75", "Cl114": "Si97 2.09"}, "bader_charges_e": {"Si97": 2.94, "C111": -2.72, "C113": 0.4, "Cl114": -0.79, "sum over the atoms from the gas": -0.79}, "moments_muB": {"cell": 0.0, "C107": -0.58, "C113": 0.57, "Cl116": 0.15, "Cl117": 0.14}, "gap_eV": {"r²SCAN+rVV10": 0.58, "HSE06-D3(BJ)": 1.15}, "dipole_e_Å": 0.19, "other_bonds_since_the_reactants": "Si101–Cl115 formed"}]}, "structures": {"about": "Positions in Å of the reacting groups and the atoms that hold them, with the vacuum along +z. The minima and saddles are r²SCAN+rVV10's. The slab is periodic in its plane, so two bonded atoms may be printed a cell apart.", "the path's start": "Si82 7.98 10.08 13.75; C95 6.22 10.69 13.75; Si97 5.20 9.98 15.16; Si98 10.50 9.96 15.04; Si101 6.91 7.46 15.05; Si103 9.08 12.50 14.99; C105 5.32 8.21 15.29; C111 8.93 10.77 15.16; C112 3.57 10.74 15.19; C113 6.80 9.54 18.23; Cl114 6.20 10.98 17.08; Cl115 8.05 8.59 17.41; Cl116 5.43 8.58 18.70; Cl117 7.51 10.38 19.60", "the saddle": "Si82 7.97 10.08 13.75; C95 6.21 10.69 13.75; Si97 5.22 10.01 15.22; Si98 10.51 9.96 15.03; Si101 6.91 7.46 15.05; Si103 9.08 12.50 15.00; C105 5.33 8.21 15.29; C111 8.94 10.76 15.16; C112 3.57 10.74 15.18; C113 6.98 9.23 18.30; Cl114 6.15 10.92 17.02; Cl115 8.24 8.50 17.36; Cl116 5.65 8.22 18.67; Cl117 7.58 10.15 19.62", "the path's end": "Si82 7.97 10.07 13.76; C95 6.20 10.69 13.77; Si97 5.25 10.00 15.32; Si98 10.51 9.96 15.03; Si101 6.94 7.47 15.11; Si103 9.08 12.49 15.01; C105 5.34 8.19 15.30; C111 8.94 10.76 15.17; C112 3.59 10.72 15.17; C113 7.03 7.93 18.46; Cl114 6.11 10.82 17.04; Cl115 8.30 8.04 17.27; Cl116 6.31 6.41 18.69; Cl117 7.27 8.90 19.83"}, "run_times": ["search for the step's paths with the learned potential PET-MAD and D3(BJ) (117 atoms): 2,088 s on 16 vCPUs (Intel Xeon).", "starts for a second search with the learned potential PET-MAD and D3(BJ) (117 atoms): 279 s on 8 vCPUs (AMD EPYC).", "searches for saddles and their ends with a learned potential, and not DFT (117 atoms): 89 s on one shared H100.", "single points on a second search's paths with the learned potential PET-MAD and D3(BJ) (117 atoms): 43 s on 4 vCPUs (AMD EPYC).", "r²SCAN+rVV10 relaxation, with the learned potential PET-MAD choosing the steps, 19 runs (112 to 117 atoms): 44 to 912 s each on 16 vCPUs (AMD EPYC, AMD EPYC 9755, Intel Xeon, Intel Xeon 6975P-C, Intel Xeon Platinum 8488C).", "r²SCAN+rVV10 single point, with a search for lower electronic states, 27 runs (112 to 117 atoms): 79 to 713 s each on 16 vCPUs (AMD EPYC, AMD EPYC 9755, Intel Xeon, Intel Xeon 6975P-C, Intel Xeon Platinum 8488C).", "r²SCAN+rVV10 relaxation of a molecule in the DFT code, with the learned potential PET-MAD choosing the steps (5 atoms): 13 s on 8 vCPUs (AMD EPYC).", "r²SCAN+rVV10 single point of a molecule in the DFT code, with a search for lower electronic states, 2 runs (5 atoms): 16 to 29 s each on 8 vCPUs (AMD EPYC).", "r²SCAN+rVV10 search for saddles and their ends in the DFT code, with the learned potential PET-MAD choosing the steps, 2 runs (117 atoms): 1,470 to 4,028 s each on 16 vCPUs (AMD EPYC, Intel Xeon).", "rev-vdW-DF2 single point, with a search for lower electronic states, 2 runs (112 to 117 atoms): 63 to 185 s each on 16 vCPUs (AMD EPYC 9755, Intel Xeon).", "RPBE single point, with a search for lower electronic states, 2 runs (112 to 117 atoms): 55 to 110 s each on 16 vCPUs (AMD EPYC, AMD EPYC 9755).", "HSE06-D3(BJ) single point, with a search for lower electronic states, 2 runs (112 to 117 atoms): 17 to 18 s each on one H100.", "ωB97M-V single point, with a search for lower electronic states (117 atoms): 41 s on one H100.", "rev-vdW-DF2 single point of a molecule in the DFT code, with a search for lower electronic states (5 atoms): 15 s on 8 vCPUs (AMD EPYC).", "RPBE single point of a molecule in the DFT code, with a search for lower electronic states (5 atoms): 16 s on 8 vCPUs (Intel Xeon).", "HSE06-D3(BJ) single point of a molecule in the DFT code, with a search for lower electronic states (5 atoms): 32 s on 8 vCPUs (Intel Xeon).", "rev-vdW-DF2 single points on 3 structures in the DFT code, with a search for lower electronic states (117 atoms): 651 s on 16 vCPUs (Intel Xeon).", "RPBE single points on 3 structures in the DFT code, with a search for lower electronic states (117 atoms): 237 s on 16 vCPUs (AMD EPYC).", "HSE06-D3(BJ) single points on 3 structures in the DFT code, with a search for lower electronic states (117 atoms): 74 s on one H100.", "r²SCAN+rVV10 single points on 3 structures in the DFT code, with a search for lower electronic states (117 atoms): 724 s on 32 vCPUs (AMD EPYC).", "r²SCAN+rVV10 force constants by finite differences in the DFT code, 4 runs (112 to 117 atoms): 251 to 7,927 s each on 16 vCPUs (AMD EPYC, Intel Xeon).", "r²SCAN+rVV10 force constants by finite differences in the DFT code (5 atoms): 65 s on 8 vCPUs (AMD EPYC)."]}